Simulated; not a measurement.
{"formula": "Ca0.25Y0.75VO3", "space_group": "Pnma", "property": "random alloy", "of": {"alloy": "Ca1-xYxVO3", "x": 0.75}, "method": {"name": "r²SCAN+U (U = 1 eV on V) on a special quasirandom cell of 80 atoms, at 0 K and without the entropy of mixing; the gap is HSE06's without spin–orbit coupling, from that cell's highest filled level to its lowest empty one", "program": "The DFT code, and icet 4.0 for the arrangement", "known_error": "In our tests on seven magnetic oxides of Ti or V, HSE06's gap was 0.9 to 2.2 eV wider than the measured one."}, "notes": ["The gap is that of one small arrangement, whose outermost levels may lie on a few atoms, so it can differ in a larger cell.", "In our tests two codes' mixing energies differed by up to 1.3 meV per atom, which here would be 0.03 eV in the interaction parameter.", "HSE06 can hold up the moments of an open d shell, and open a false gap in a compound that is really a metal, or make a real gap far too wide.", "r²SCAN+U can choose the wrong magnetic order for an end member, or give one to a crystal that really has none.", "The cell holds only 4 Ca atoms, so it is a rough stand-in for a random alloy.", "The distances are means over each shared site's 8 nearest atoms.", "The formation energy is relative to fcc Ca, hcp Y (ferromagnetic in r²SCAN, unlike the real metal; the moments lower that metal by about 40 meV per Y atom), V's fitted energy and O₂'s fitted energy."], "caution": "Some of these results are doubtful; see the notes after them.", "structure": {"cell": {"a": 5.555, "b": 7.596, "c": 5.282}, "sites": [[{"Ca": 0.25, "Y": 0.75}, "4c", 0.0633, 0.25, 0.4834], ["V", "4a", 0, 0, 0], ["O", "4c", 0.4645, 0.25, 0.6025], ["O", "8d", 0.1995, 0.5527, 0.6959]], "relaxed_in": "r²SCAN+U", "starting_structure": "one between the relaxed CaVO3 and YVO3, both begun in the structure of CaVO3, which is a calculated one from the Materials Project"}, "values": {"band_gap_eV": 1.64, "mixing_energy_meV_per_atom": -5.1, "interaction_parameter_eV_per_shared_site": -0.135, "formation_energy_eV_per_atom": -3.206, "net_spin_moment_μB_per_atom": 0.35, "mean_sizes_of_spin_moments_in_atomic_spheres_μB": {"V": 1.33}, "density_g_per_cm3": 5.23, "volume_Å3_per_atom": 11.14, "volume_above_vegards_law_percent": -0.2, "mean_nearest_neighbour_distances_Å": {"Ca–O": 2.49, "Y–O": 2.42}}, "ground_state": {"method": "r²SCAN+U", "program": "dft", "energy_above_hull_meV_per_atom": 1}, "notes_on_the_results": {"notes": ["One of its two starts of the spins gave no result, and may have been far lower, so its energies are only upper limits.", "Among measured and predicted phases the hull is of YVO3 (Pnma) and CaYV2O6 (P2_1), and lies 6 meV per atom below the end members in this structure, from which the mixing energy is taken.", "The cell's spins were started in the ferromagnetic order that was found for YVO3, with its ions' orbitals filled as in the end members. Another cell, which was started in CaVO3's order, gave no result. No other start was tried, so a lower state may exist, and a real alloy's spins may be disordered. The mixing energy is taken from each end member's own lowest state, which for CaVO3 is antiferromagnetic.", "A U can give moments to a compound with one d electron that really has none, as it does the metal SrVO₃, and VO₂, whose ions really pair. An end member here has similarly small moments, so the alloy's values may share that doubt.", "The structure is the supercell's average, in CaVO3's symmetry, and the atoms lie up to 0.15 Å from its sites. A learned potential took the relaxation's first steps, and DFT finished it."]}, "run_times": {"this_property": ["r²SCAN+U single point, 28 runs (20 atoms): from 9 s (90 k-points, light settings) to 45 s (96 k-points, spin-polarised, light settings) on 4 vCPUs (AMD EPYC), summing to 9.9 min.", "r²SCAN+U single point, 93 runs (spin-polarised): from 10 s (20 atoms, 192 k-points, light settings) to 14 min (80 atoms, 48 k-points) on 16 vCPUs, summing to 75 min.", "r²SCAN+U search for the lowest filling of the orbitals, 7 runs (20 atoms, spin-polarised, light settings): from 15 s to 9.0 min (both of those: 18 k-points) on 4 vCPUs (AMD EPYC), summing to 24 min.", "r²SCAN+U relaxation, 22 runs (spin-polarised): from 16 s (20 atoms, 36 k-points, 5 steps) to 11 min (80 atoms, 3×3×3 k-mesh, 5 steps) on 16 vCPUs (AMD EPYC), summing to 25 min.", "r²SCAN+U single point with band energies, 7 runs (spin-polarised): from 16 s (20 atoms, 200 k-points, bands at 10 k-points) to 20 min (80 atoms, 48 k-points, bands at 119 k-points) on 16 vCPUs (AMD EPYC), summing to 36 min.", "The learned potential PET-OMat, first guess at the structure, which DFT may not use (20 atoms): 9 s on 4 vCPUs (AMD EPYC).", "The learned potential PET-OMat, relaxations of the shaken end members, with the choice of their supercell (80 atoms): 37 s on 4 vCPUs (AMD EPYC).", "icet and the learned potential PET-OMat, search for a special quasirandom structure, and its relaxation to start DFT from (80 atoms): 1.8 min on 4 vCPUs (AMD EPYC).", "r²SCAN+U relaxation, unconverged, 3 runs (80 atoms, 3×3×3 k-mesh, spin-polarised): from 21 min (7 steps) to 45 min (6 steps) on 16 vCPUs (AMD EPYC), summing to 99 min.", "r²SCAN+U relaxation, with its SCF unconverged, 2 runs (80 atoms, 3×3×3 k-mesh, spin-polarised): 24 to 27 min each on 16 vCPUs (AMD EPYC).", "r²SCAN+U relaxation, unconverged (80 atoms, 3×3×3 k-mesh, spin-polarised, 6 steps): 4.0 h on 32 vCPUs (AMD EPYC).", "r²SCAN+U relaxation, unfinished (80 atoms, 3×3×3 k-mesh, spin-polarised): 7.5 h on 32 vCPUs (AMD EPYC).", "HSE06 single point (80 atoms, 8 k-points, spin-polarised): 5.5 min on 32 vCPUs (AMD EPYC).", "Together these used 449 vCPU-hours.", "Its runs, timed or not, include those on its pure end members."]}}